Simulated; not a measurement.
{"formula": "MnZrF6·5H2O", "space_group": "C2", "property": "orbital make-up of the electronic states", "method": {"name": "r²SCAN+U+rVV10 (U = 1.7 eV on Mn), with Löwdin's projections of the states", "program": "our DFT code", "known_error": "In our tests on eleven compounds of Cr to Ni, VASP's U, which acts on other orbitals than our DFT code's, gave the d states 1 to 9 points more of the valence edge, in one made the lowest empty state another band's, and moved the d states' centre up by up to 0.4 eV and the anion's p down by up to 0.6 in the five where those were compared, while another choice of orbitals often changes a share by 10 to 60% of itself."}, "notes": ["Our DFT code projects the states on free atoms' orbitals, made orthogonal by Löwdin's method, and our own script averages over energy, so counts and shares are approximate.", "A shell's centre is the mean energy of the middle 80% of its filled states, over all its element's atoms, and its marks are the means around their 10% and 90% points. Its count includes its share of the bonds, so a formally empty shell has one too.", "What a shell has below the lowest energy that is counted, as in the 2s bands of N, O and F, is left out, so its count can be short.", "Energies are from the valence-band top, and states are counted down to −12 eV. A shell may have gaps between its marks, so its centre is a mean and needn't be a level. Weight in a distant band can pull a mark far out, and the centre too.", "The U lowers the filled states of the shell that it acts on and raises the empty ones, so these figures depend on its size.", "The shares of the highest filled and the lowest empty state are means over any states that are degenerate with them. Those within 0.3 eV can differ, since a flatter band nearby can outweigh that state.", "The rest of the states lies in shells that aren't named, such as most elements' outer s, or in no orbital, as between the atoms. Most metals' empty p shells aren't projected on, so their neighbours' counts and shares take in part of that weight.", "The remaining notes are on the crystal's structure and ground state.", "In our tests on five chlorides and bromides, the gap in r²SCAN with a U was up to 1.5 eV too narrow. We have tested no fluoride, whose gap may be several eV too narrow.", "r²SCAN+U+rVV10 can choose the wrong magnetic order, or give one to a crystal that really has none."], "structure": {"cell": {"a": 15.563, "b": 7.482, "c": 8.67, "beta": 122.87}, "sites": [["Mn", "4c", 0.2284, 0.0005, 0.771], ["Zr", "2a", 0, 0.2499, 0], ["Zr", "2a", 0, 0.7515, 0], ["O", "4c", 0.1226, 0.488, 0.503], ["O", "4c", 0.1286, 0.7693, 0.7163], ["O", "4c", 0.128, 0.2261, 0.7118], ["O", "4c", 0.2061, 0.9988, 0.5087], ["O", "4c", 0.2449, 0.5004, 0.9465], ["H", "4c", 0.0659, 0.2133, 0.7157], ["H", "4c", 0.0675, 0.7906, 0.7211], ["H", "4c", 0.076, 0.4896, 0.3689], ["H", "4c", 0.1145, 0.3109, 0.6128], ["H", "4c", 0.1143, 0.6031, 0.5467], ["H", "4c", 0.1407, 0.9762, 0.3959], ["H", "4c", 0.1694, 0.6789, 0.812], ["H", "4c", 0.1943, 0.0018, 0.0613], ["H", "4c", 0.2064, 0.3931, 0.8783], ["H", "4c", 0.239, 0.4908, 0.515], ["F", "4c", 0.0097, 0.5014, 0.1435], ["F", "4c", 0.0203, 0.1839, 0.2437], ["F", "4c", 0.0248, 0.8187, 0.2484], ["F", "4c", 0.0897, 1.0003, 0.0683], ["F", "4c", 0.1501, 0.6866, 0.1136], ["F", "4c", 0.1503, 0.315, 0.1129]], "relaxed_in": "r²SCAN+U+rVV10 (U = 1.7 eV on Mn)", "starting_structure": "a calculated one from the Materials Project"}, "values": {"filled_shells": {"Mn 3d": {"electrons_per_atom": 5.1, "centre_eV": -1.62, "lower_mark_eV": -4.9, "upper_mark_eV": 0.0}, "Zr 4d": {"electrons_per_atom": 1.5, "centre_eV": -5.35, "lower_mark_eV": -6.3, "upper_mark_eV": -3.9}, "O 2p": {"electrons_per_atom": 5.1, "centre_eV": -4.9, "lower_mark_eV": -8.4, "upper_mark_eV": -2.3}, "H 1s": {"electrons_per_atom": 0.3, "centre_eV": -7.9, "lower_mark_eV": -8.7, "upper_mark_eV": -5.3}, "F 2p": {"electrons_per_atom": 5.6, "centre_eV": -4.17, "lower_mark_eV": -5.9, "upper_mark_eV": -3.0}}, "shares_within_0.3_eV_of_the_valence_band_top_percent": {"Mn 3d": 68, "O 2p": 20, "F 2p": 7, "Zr 4d": 1, "the rest": 4}, "shares_within_0.3_eV_of_the_conduction_band_bottom_percent": {"Zr 4d": 80, "F 2p": 13, "Mn 3d": 2, "H 1s": 2, "the rest": 4}, "shares_of_the_highest_filled_state_percent": {"Mn 3d": 67, "O 2p": 24, "F 2p": 4, "H 1s": 1, "the rest": 5}, "shares_of_the_lowest_empty_state_percent": {"Zr 4d": 81, "F 2p": 13, "Mn 3d": 1, "H 1s": 1, "the rest": 3}}, "ground_state": {"method": "r²SCAN+U+rVV10", "program": "our DFT code", "energy_above_hull_meV_per_atom": 0, "magnetic_order": "antiferromagnetic"}, "run_times": {"this_property": ["Our DFT code, r²SCAN+U+rVV10 single point with density of states (46 atoms, 4×4×4 k-mesh, 648-point k-mesh for the density of states, spin-polarised): 12 min on 16 vCPUs (AMD EPYC)."]}}